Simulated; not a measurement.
{"formula": "NaB15", "space_group": "Imma", "property": "the band gap in LAK, TASK, mTASK or HLE17, semilocal stand-ins for a hybrid", "method": {"name": "a meta-GGA made for gaps, starting from the crystal as relaxed in r²SCAN", "program": "VASP 6.6.1", "settings": {"functional": "mTASK"}, "run_in": "mTASK", "in_general": "Each meta-GGA is self-consistent on the ground state's structure and magnetic order, without spin–orbit coupling. Against measured gaps, our mean signed errors for s–p semiconductors and for insulators over 4.5 eV were: TASK +0.1 and −0.5 eV, mTASK +0.4 and +0.5, LAK −0.2 and −2.4, HLE17 −0.3 and −1.7, and r²SCAN −0.6 and −2.5. All were low for oxides with empty d shells, and TASK averaged −0.7 in oxides and fluorides. VASP gives the levels, and our own scripts find the band edges. Any check in GPAW calls Libxc through a wrapper of our own for LAK and HLE17, and makes some of its PAW files afresh."}, "values": {"band_gap_in_mTASK_in_eV": 0.19, "excess_of_the_least_direct_gap_over_the_band_gap_in_mTASK_in_eV": 0}, "structure": {"cell": {"a": 5.837, "b": 10.263, "c": 8.425}, "sites": [["Na", "4e", 0, 0.25, 0.162], ["B", "4e", 0, 0.25, 0.7556], ["B", "8h", 0, 0.1025, 0.6513], ["B", "8h", 0, 0.1453, 0.8964], ["B", "8h", 0, 0.1648, 0.4523], ["B", "16j", 0.1605, 0.047, 0.3344], ["B", "16j", 0.2473, 0.0815, 0.5357]], "relaxed_in": "r²SCAN", "starting_structure": "a calculated one from the Materials Project"}, "notes_on_the_results": {"notes": ["Band gap in mTASK, by VASP, on the structure that r²SCAN gave: 0.19 eV, direct, at the zone-boundary point k = (0, 1, 0). Here k is in the reciprocal axes of the conventional cell.", "Band gap in r²SCAN itself, by our DFT code in the ground state: none, as the valence and conduction bands overlap, by at least 0.03 eV. The valence bands' top is at a point near k = (0, 0.98, 0.11), and the conduction bands' bottom at a point near k = (0.07, 0.93, 0). The bands cross or nearly do, for instance at a point near k = (0, 0.97, 0.1)."]}, "run_times": {"this_calculation": ["VASP, mTASK ground state and band-edge search (32 atoms, 96 k-points): 7.9 min on 16 vCPUs (AMD EPYC)."]}}